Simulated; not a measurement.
{"formula": "IrSbSe4", "space_group": "C2/m", "property": "refractive index and optical absorption", "method": {"name": "r²SCAN+rVV10 by independent particles, moved to HSE06's gap, without excitons, local fields, phonons or spin–orbit coupling", "program": "dft", "known_error": "In our tests on 54 crystals with direct gaps over 1.2 eV, it missed the refractive index measured below the gap by 3% on average, while Abbe numbers were about a quarter too high, and absorption near the edge was often only half the measured."}, "notes": ["Local fields would lower the index and the absorption most for light polarised perpendicular to its layers. In our tests on four layered semiconductors, that index less the one within the layers was 0.2 to 0.6 too high, so a large birefringence may be half the real one, and a small one many times too small or of the wrong sign. If p, d or f levels of Ir and Sb form a band edge, spin–orbit coupling mixes them, which can shrink the spread between polarisations.", "The onsets share the error of HSE06's gap. In our tests on nine compounds of Pd, Pt or Ir without moments, none an oxide, fluoride or chloride, HSE06 missed the measured gap by 0.3 eV on average, either way.", "The remaining notes are on the crystal's structure and ground state.", "Without spin–orbit coupling, a narrow gap in r²SCAN+rVV10 of a compound of Sb, Te, Hg or Tl can be too wide as well as too narrow."], "structure": {"cell": {"a": 13.192, "b": 3.764, "c": 6.516, "beta": 117.69}, "sites": [["Ir", "2a", 0, 0, 0], ["Sb", "2d", 0, 0.5, 0.5], ["Se", "4i", 0.1271, 0, 0.8128], ["Se", "4i", 0.3846, 0, 0.742]], "relaxed_in": "r²SCAN+rVV10", "starting_structure": "a calculated one from the Alexandria database"}, "values": {"refractive_index_at_long_wavelengths": 3.69, "electronic_permittivity": 13.7, "refractive_index_at_589_nm": 4.27, "refractive_index_at_589_nm_by_polarisation": {"at 15° from a": 3.17, "at 13° from c": 4.89, "along b": 4.62}, "birefringence_at_long_wavelengths": 0.497, "birefringence_at_589_nm": 1.715, "abbe_number": null, "onset_of_direct_absorption_at_1_per_μm_eV": 1.15, "onset_above_band_gap_eV": 0.17, "onset_of_direct_absorption_at_10_per_μm_eV": 1.67, "direct_absorption_at_589_nm_per_μm": 29, "efficiency_of_an_ideal_solar_cell_0.5_μm_thick_by_direct_absorption_percent": 26.3}, "ground_state": {"method": "r²SCAN+rVV10", "program": "dft", "energy_above_hull_meV_per_atom": 0, "magnetic_order": "none"}, "notes_on_the_results": {"notes": ["Every transition is moved up by 0.24 eV, which makes the least direct gap 1.12 eV, as in HSE06. The band gap in HSE06 is 0.98 eV, and without phonons nothing is absorbed between the two.", "The transition across r²SCAN+rVV10's least direct gap, at Γ, is allowed: its Kane energy 2|p|²/m is 1.10 eV, as a mean over polarisations.", "Some polarisation reaches 1 per μm at 1.12 eV, and at 1.46 eV all of them do, a spread of 0.34 eV. The first polarisation lies at 11° from a and the last along b, 90° apart.", "Up to 8 eV, the mean ε₂, smoothed, has peaks of 14 at 2.6 eV and 14 at 3.9 eV.", "Light of 589 nm lies above the direct gap, so the index there is the real part of a complex one, which we haven't tested and which can change fast with the wavelength. The mean index doesn't rise from 656 nm to 486, where it is 4.49 and 4.02, so it has no Abbe number.", "Sunlight (AM1.5G) offers 49.1 mA/cm² above the band gap of 0.98 eV, of which a film 500 nm thick on a mirror, with no reflection at its front, absorbs 41.4 by direct transitions. With only the radiative loss of a perfect absorber with that gap, a film's efficiency would be 26.3%."]}, "run_times": {"this_property": ["HSE06 single point with band energies (6 atoms, 108 k-points, bands at 9 k-points): 16 s on 16 vCPUs (AMD EPYC).", "HSE06 single point (6 atoms, 108 k-points): 49 s on 16 vCPUs (Intel Xeon).", "r²SCAN+rVV10 single point with independent-particle optics, 2 runs (6 atoms, 240 k-points): 31 s (1 k-point for the optics, 15 empty bands) and 4.0 min (33 empty bands) on 4 vCPUs.", "Together these used 35 vCPU-minutes."]}}